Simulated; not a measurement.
{"formula": "RbK4Np3O12", "space_group": "I4/mmm", "property": "magnetic ground state among collinear orders", "method": {"name": "r²SCAN+U (U = 1 eV on Np)", "program": "dft", "known_error": "Our tests don't give its error for the magnetic order of a compound of Np or Pu, and it can choose the wrong order, or give one to a crystal that really has none."}, "notes": ["The moments are spins alone, and a site's is that within a sphere whose radius is about 0.4 of its atom's shortest bond.", "A label such as Np2 counts that element's sites, in the structure's order.", "The values with spin–orbit coupling rest on a further run, with no atom moved and the spins started along c. All the others leave it out. A small change in an actinide's spin doesn't show that the coupling matters little.", "The moments on neptunium are the spins alone, without the orbital moment, which opposes the spin and is usually as large or larger. The real moments on neptunium, and their order, may be quite different, or they may vanish.", "With spin–orbit coupling a gap in r²SCAN+U is usually too narrow, so it needn't be nearer the real one than the gap without.", "With a U, an order of the f orbitals can distort a crystal far more than it really does."], "caution": "Some of these results are doubtful; see the notes after them.", "structure": {"cell": {"a": 8.778, "c": 8.763}, "sites": [["Rb", "2a", 0, 0, 0], ["K", "8f", 0.25, 0.25, 0.25], ["Np", "2b", 0, 0, 0.5], ["Np", "4c", 0, 0.5, 0], ["O", "4d", 0, 0.5, 0.25], ["O", "4e", 0, 0, 0.2909], ["O", "8i", 0.2913, 0, 0], ["O", "8j", 0.2578, 0.5, 0]], "relaxed_in": "r²SCAN+U (U = 1 eV on Np)", "starting_structure": "a calculated one from the Alexandria database"}, "values": {"magnetic_order": "antiferromagnetic", "kind_of_order_is_decided_in_this_method": true, "net_moment_μB_per_formula_unit": 0.0, "site_moments_μB": {"Np2": [0.88, -0.88], "O3": [0.04, -0.04]}, "with_spin_orbit": {"sizes_of_spin_moments_μB": {"Np": {"from": 0.0, "to": 0.81}}}, "without_it_on_the_same_k_points": {"sizes_of_spin_moments_μB": {"Np": {"from": 0.0, "to": 0.88}}}, "list_of_orders": [{"order": "the ground state's order (spins opposed in all of the Np2–Np2 pairs at 4.38 Å and all at 6.21 Å)", "energy_meV_per_magnetic_atom": -7.1}, {"order": "spins opposed in all of the Np2–Np2 pairs at 4.38 Å and none at 6.21 Å", "energy_meV_per_magnetic_atom": -7.1}, {"order": "spins opposed in all of the Np2–Np2 pairs at 4.38 Å and half at 6.21 Å", "energy_meV_per_magnetic_atom": -6.9}, {"order": "spins opposed in half of the Np2–Np2 pairs at 4.38 Å and half at 6.21 Å", "energy_meV_per_magnetic_atom": -3.5}, {"order": "parallel spins", "energy_meV_per_magnetic_atom": 0}]}, "ground_state": {"method": "r²SCAN+U", "program": "dft", "energy_above_hull_meV_per_atom": 38}, "notes_on_the_results": {"notes": ["By their coarse meshes of k-points, the list's energies can be several meV off.", "The crystal's relaxation began in space group Im-3m with 20 atoms in the primitive cell, and didn't keep that symmetry.", "Spins are opposed in all of the Np2–Np2 pairs at 4.38 Å and in all at 6.21 Å. The spins form alternating (101) layers, 3.1 Å apart. In the usual cubic axes of the undistorted crystal, they are (110) layers. The pairs that O bridges at over 140° are Np–O–Np at 4.38 Å (180°), all opposed.", "This is the lowest state found from eight collinear starts. The list's distances and energies, per magnetic atom, are from rougher runs with fewer k-points, on the structure relaxed from parallel spins. With the full k-points, and relaxed only where that promised a gain, this state lies 7.2 meV per magnetic atom below parallel spins. Relaxing this order promised next to no gain, so its structure is the one to which the parallel start relaxed. The list leaves out further states, from 0.0 up. The atoms that count as magnetic here are 2/3 of the Np.", "The electrons with a U may settle in several states, and this is the lowest that a search found in this cell. The orbitals with a U have less symmetry than the starting structure, and the atoms were free to follow. A run that starts from free atoms' orbitals, with high parallel spins, ends instead in a metal. That lies 14 meV per atom above the lowest state that a search of the orbitals finds, with both on a starting guess that a learned potential had relaxed and DFT hadn't."]}}